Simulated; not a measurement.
{"formula": "TaVSb4", "space_group": "Cm", "property": "altermagnetism and spin splitting", "method": {"name": "r²SCAN", "program": "dft", "known_error": "Its classing of a given order agreed with a second analysis for all 137 antiferromagnets in our tests, so it is as sure as the calculated order and structure."}, "notes": ["The values leave out spin–orbit coupling."], "caution": "The crystal's structure or ground state is in some doubt; see the notes after the results.", "values": {"is_altermagnet": false, "largest_spin_moment_within_a_sphere_μB": 0.47}, "structure": {"cell": {"a": 10.162, "b": 3.648, "c": 8.219, "beta": 120.67}, "sites": [["Ta", "2a", 0, 0, 0], ["V", "2a", 0.3004, 0, 0.3782], ["Sb", "2a", 0.2957, 0, 0.7192], ["Sb", "2a", 0.5585, 0, 0.3037], ["Sb", "2a", 0.7487, 0, 0.0854], ["Sb", "2a", 0.993, 0, 0.6416]], "relaxed_in": "r²SCAN", "starting_structure": "a calculated one from the Open Quantum Materials Database"}, "ground_state": {"method": "r²SCAN", "program": "dft", "energy_above_hull_meV_per_atom": 52, "magnetic_order": "antiferromagnetic", "kind_of_order_is_decided_in_this_method": false}, "notes_on_the_results": {"notes": ["In the calculated order, spins are opposed in all of the V–V pairs at 3.65 Å. The real crystal's pattern can be another.", "It isn't an altermagnet, since a translation takes one spin's atoms to the other's, which makes the two spins' bands the same at every k-point. None of the orders that were searched is one.", "The remaining notes are on the crystal's structure and ground state.", "The magnetic order is undecided, since the lowest states are too close to rank with confidence. Only some starts reach its moments, and DFT often gives such a metal moments that the real one lacks, so this one's may not be real."]}}